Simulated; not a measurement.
{"formula": "Bi2Se3", "space_group": "C2/m", "property": "point defect", "of": {"defect": "F on Se's site", "site": ["Se", "4i", 0.4323, 0, 0.1439]}, "method": {"name": "HSE06 supercell at one k-point, with the atoms held where r²SCAN+rVV10 left them after a search in PBEsol, and corrected for its size", "program": "VASP 6.6.1, with our DFT code for the band gap and the permittivities, and pydefect 0.10.1 for the correction", "known_error": "Twenty donors' levels were 0.13 eV from measured ones on average, but the eight deeper than 0.1 eV were 0.3 off and the worst 1.2."}, "notes": ["Only the nearest neighbours are listed, so longer bonds may be left out.", "A shallow level's depth isn't the hybrid's own, since the model takes its mass and permittivity from the study in r²SCAN.", "The remaining notes are on the crystal's structure and ground state.", "The ground state's two gaps alone don't show whether spin–orbit coupling has inverted the bands.", "Without spin–orbit coupling, the gap in r²SCAN+rVV10 of a compound of Pb, Bi or Po can be far wider than the real one, as it is in PbTe and Bi₂Te₃.", "With spin–orbit coupling a gap in r²SCAN+rVV10 is usually too narrow, unless the bands are inverted, so it needn't be nearer the real one than the gap without."], "caution": "Some of these results are doubtful; see the notes after them.", "structure": {"cell": {"a": 14.923, "b": 4.044, "c": 9.557, "beta": 93.8}, "sites": [["Bi", "4i", 0.0217, 0, 0.2916], ["Bi", "4i", 0.2331, 0, 0.6989], ["Se", "4i", 0.1705, 0, 0.1391], ["Se", "4i", 0.3597, 0, 0.5049], ["Se", "4i", 0.4323, 0, 0.1439]], "relaxed_in": "r²SCAN+rVV10", "starting_structure": "a calculated one from the Materials Cloud three-dimensional crystals database, as copied in the data set Massive Atomic Diversity"}, "values": {"host_band_gap_eV": 0.84, "stable_charges": [1, 0], "transition_levels": [{"charges": "+1/0", "above_valence_band_eV": 0.84, "below_conduction_band_eV": 0.0, "kind": "shallow donor"}]}, "ground_state": {"method": "r²SCAN+rVV10", "program": "our DFT code", "energy_above_hull_meV_per_atom": 62, "magnetic_order": "none"}, "notes_on_the_results": {"notes": ["Charges from +1 to −1 were calculated, in a supercell of 50 atoms whose images lie 9.6 Å apart. There, at one mean-value k-point, away from Γ, VASP relaxed ten defect structures with PBEsol, and then, with r²SCAN+rVV10, the best at each charge that the defect held. A relaxation stops, often at its first step in the second functional, once it is predicted to gain under 4 meV more in the first or 8 meV in the second, and that gain is counted. One that runs out of steps may have up to 50 meV left. The size correction (after Kumagai and Oba) uses a static permittivity of 14 to 81 by axis. Of three sites it is on the one that is lowest at a charge of +1, by 0.19 and 0.36 eV in PBEsol. Its other charges were started only there, and on another site its levels may differ.", "VASP then ran HSE06 on two of the defect's structures and on the perfect cell, with the atoms held. Those are the states that were stable in r²SCAN or might become so, and the hybrid hasn't tested any other charge. The valence-band top is the perfect cell's highest level, moved by r²SCAN's step from its k-point to the true top, and the gap of 0.8 eV is HSE06's by our DFT code. These values leave out spin–orbit coupling, which narrows the ground state's gap by 0.23 eV.", "As the Fermi level rises through the gap, the defect's charge goes from +1 to 0. (+1/0) is shallow: no deeper state of its electron was found, and a hydrogen-like model with a calculated band mass of 0.2 free-electron masses binds it by under 0.01 eV. No negative state was found to be stable in the gap.", "Counting from the valence-band top, the study from r²SCAN+rVV10's energies, in the same gap, has (+1/0) shallow, under 0.01 eV from the conduction-band bottom by a hydrogen-like model.", "At a charge of +1, it has 2 Bi at 2.33 to 2.37 Å, where Se had 2 Bi at 2.76 Å, and lies 0.9 Å off the site.", "In HSE06 some of the charge is in a band at a charge of 0, so that state is left out.", "These further numbers aren't settled. A state at a charge of 0 isn't counted, since some of the charge is in a band. If it is counted, then by HSE06's own states, at +1 and 0, (+1/0) lies 0.53 eV inside the conduction band. The energy of so spread an electron depends on the cell. At its one k-point, the perfect crystal's lowest empty level lies 0.82 eV above the conduction-band bottom, and the electron gains up to 0.09 eV by exchange with itself.", "The remaining notes are on the crystal's structure and ground state.", "The crystal lies 62 meV per atom above another structure of this formula, a measured one (COD 9011965) in space group R-3m."]}, "run_times": {"this_property": ["Our DFT code, r²SCAN single point, 2 runs (10 atoms): 9 s (40 k-points) and 14 s (144 k-points) on 4 vCPUs (AMD EPYC).", "Our DFT code, r²SCAN single point with band energies (10 atoms, 96 k-points, bands at 140 k-points): 14 s on 16 vCPUs (AMD EPYC).", "Our DFT code, r²SCAN single point with band energies, 5 runs (10 atoms): from 15 s (81 k-points, bands at 4 k-points) to 21 s (96 k-points, bands at 39 k-points) on 4 vCPUs (AMD EPYC), summing to 87 s.", "Our DFT code, HSE06 single point with band energies (10 atoms, 60 k-points, bands at 6 k-points): 3.0 min on 16 vCPUs (AMD EPYC).", "Our DFT code, r²SCAN DFPT Γ-point phonons, permittivity and Born charges with their ground state (10 atoms, 144 k-points, further k-points of its own for the field's response): 2.1 min on 16 vCPUs (AMD EPYC).", "pydefect, finite-size charge corrections, 10 runs: 2 to 3 s each on 4 vCPUs, summing to 25 s.", "Its runs, timed or not, include those on the perfect crystal, and the semilocal search for the defect's structures."]}}